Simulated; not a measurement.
{"formula": "Hf9W4Co", "space_group": "P6_3/mmc", "property": "orbital make-up of the electronic states", "method": {"name": "r²SCAN, with Löwdin's projections of the states", "program": "our DFT code", "known_error": "In our tests on 61 crystals, our DFT code and VASP agreed within 0.05 eV on a centre and 1 point on a share nine times in ten, but another choice of orbitals often changes a share by 10 to 60% of itself, and typically moves a centre by 0.1 eV, or by 0.3 for an early metal's d and 0.7 for a metal's p."}, "notes": ["Our DFT code projects the states on free atoms' orbitals, made orthogonal by Löwdin's method, and our own script averages over energy, so counts and shares are approximate.", "A shell's centre is the mean energy of the middle 80% of its filled states, over all its element's atoms, and its marks are the means around their 10% and 90% points. Its count includes its share of the bonds, so a formally empty shell has one too.", "Energies are from the Fermi level, and states are counted down to −12 eV, or −17 for Hf 5d and W 5d. A shell may have gaps between its marks, so its centre is a mean and needn't be a level. Weight in a distant band can pull a mark far out, and the centre too.", "Densities of states are of both spins, and are converged to about 5%, except beside narrow peaks and in dips. Those at the Fermi level are averaged over about 0.1 eV, so beside a steep edge they take in its tail.", "The rest of the states lies in shells that aren't named, such as most elements' outer s, or in no orbital, as between the atoms. Most metals' empty p shells aren't projected on, so their neighbours' counts and shares take in part of that weight.", "These states are calculated without spin–orbit coupling, which would split Hf 5d and W 5d.", "The remaining notes are on the crystal's structure and ground state.", "r²SCAN puts the magnetic metals Cr, Fe and Co too low in energy beside many of their compounds, so one that has been made can seem unstable, most of all where that element is among its competing phases."], "structure": {"cell": {"a": 8.683, "c": 8.411}, "sites": [["Hf", "6h", 0.5419, 0.0838, 0.25], ["Hf", "12k", 0.2013, 0.4026, 0.0605], ["W", "2a", 0, 0, 0], ["W", "6h", 0.8886, 0.7772, 0.25], ["Co", "2c", "1/3", "2/3", 0.25]], "relaxed_in": "r²SCAN", "starting_structure": "a calculated one from the Materials Project"}, "values": {"filled_shells": {"Hf 5d": {"electrons_per_atom": 3.0, "centre_eV": -1.67, "lower_mark_eV": -3.8, "upper_mark_eV": -0.3}, "W 5d": {"electrons_per_atom": 5.1, "centre_eV": -2.09, "lower_mark_eV": -4.1, "upper_mark_eV": -0.5}, "Co 3d": {"electrons_per_atom": 7.9, "centre_eV": -1.94, "lower_mark_eV": -2.8, "upper_mark_eV": -0.7}}, "states_at_the_fermi_level_per_eV_per_atom": 0.93, "mean_states_per_eV_per_atom_in_ranges_from_the_fermi_level": {"−1.5 to 0 eV": 1.21, "−0.3 to 0 eV": 1.08, "0 to 0.3 eV": 0.68, "0 to 1.5 eV": 0.69}, "shares_at_the_fermi_level_percent": {"Hf 5d": 51, "W 5d": 24, "Co 3d": 5, "the rest": 20}, "states_at_the_fermi_level_per_eV_per_atom_of_its_element": {"Hf 5d": 0.74, "W 5d": 0.78, "Co 3d": 0.64}}, "ground_state": {"method": "r²SCAN", "program": "our DFT code", "energy_above_hull_meV_per_atom": 16, "magnetic_order": "none"}, "notes_on_the_results": {"notes": ["Within 1.5 eV of the Fermi level the density of states, per eV and atom and averaged over about 0.1 eV, is highest (1.54) at −1.30 eV. It stays above half of that from −2.48 to +0.13 eV, which reaches beyond those 1.5 eV. Within 1.5 eV of the Fermi level it is lowest (0.51) at +0.30 eV."]}, "run_times": {"this_property": ["Our DFT code, r²SCAN single point with density of states (28 atoms, 5×5×5 k-mesh, 648-point k-mesh for the density of states): 4.0 min on 16 vCPUs (AMD EPYC)."]}}